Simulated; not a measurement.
{"formula": "BaAg2SnSe3S", "space_group": "P1", "property": "Seebeck coefficient against doping and temperature", "of": {"carriers": "electrons"}, "method": {"name": "Boltzmann equation at a constant relaxation time, on HSE06's bands with spin–orbit coupling, as our own script fitted them to its levels and r²SCAN's", "program": "The DFT code and BoltzTraP2 26.3.1", "known_error": "In our tests on 16 doped crystals with gaps under 1 eV in r²SCAN, it missed 66 measured coefficients by 20 μV/K in the median, and nine in ten by under 70."}, "notes": ["BoltzTraP2 interpolated the bands from 377 k-points that symmetry leaves distinct, and misses further points near the edges by about 1 meV.", "Each mass is that of one parabolic band with as many electrons and the same conductivity or Seebeck coefficient.", "The values without an axis are for grains of all orientations side by side. In so low a symmetry the axes are the conductivity's principal ones, which are found anew at each doping and temperature.", "While one sign of carrier conducts, the coefficient depends on how the relaxation time changes with energy, and not on its length. The second set of values has scattering in proportion to the density of states, which in doped crystals missed measurements by more, nearly always falling short, and sometimes had the wrong sign.", "Doping only moves the Fermi level in the static crystal's bands, which is crude at 10²¹ per cm³. Phonon drag and polarons are left out, and whether the crystal can be so doped or so heated isn't calculated.", "The remaining notes are on the crystal's structure and ground state.", "r²SCAN+rVV10 puts Cu's and Ag's filled d levels too high, so such a compound's gap is typically 0.6 to 1.1 eV too narrow, and can close."], "caution": "Some of these results are doubtful; see the notes after them.", "structure": {"cell": {"a": 6.548, "b": 6.554, "c": 6.588, "alpha": 114.93, "beta": 111.56, "gamma": 101.66}, "sites": [["Ag", "1a", 0, 0, 0], ["Ag", "1a", 0.3433, 0.345, 0.9649], ["Ba", "1a", 0.679, 0.1716, 0.4743], ["Sn", "1a", 0.172, 0.6846, 0.4747], ["Se", "1a", 0.2008, 0.7072, 0.8784], ["Se", "1a", 0.5437, 0.6413, 0.4636], ["Se", "1a", 0.8009, 0.3023, 0.0711], ["S", "1a", 0.156, 0.0539, 0.4882]], "relaxed_in": "r²SCAN+rVV10", "starting_structure": "a calculated one from the Open Quantum Materials Database"}, "values": {"net_doping_per_cm3": [1e+18, 1e+19, 1e+20, 1e+21], "seebeck_coefficient_microvolt_per_K": {"300 K": [-331, -150, -42, null], "600 K": [-424, -233, -91, null], "900 K": [-490, -300, -144, -77]}, "seebeck_coefficient_with_scattering_by_density_of_states_microvolt_per_K": {"300 K": [-280, -108, -12, null], "600 K": [-366, -177, -27, null], "900 K": [-418, -227, -57, 66]}, "seebeck_coefficient_by_axis_microvolt_per_K": {"best conducting": {"300 K": [-333, -152, -44, null], "600 K": [-427, -236, -92, null], "900 K": [-493, -303, -145, -75]}, "second": {"300 K": [-329, -148, -37, null], "600 K": [-419, -227, -81, null], "900 K": [-478, -290, -133, -87]}, "third": {"300 K": [-331, -150, -45, null], "600 K": [-426, -235, -99, null], "900 K": [-498, -308, -156, -70]}}, "conductivity_over_relaxation_time_1e18_per_ohm_m_s": {"300 K": [0.1, 0.98, 7.9, null], "600 K": [0.093, 0.9, 7.4, null], "900 K": [0.079, 0.76, 6.1, 26]}, "conductivity_over_relaxation_time_by_axis_1e18_per_ohm_m_s": {"best conducting": {"300 K": [0.15, 1.4, 12, null], "600 K": [0.14, 1.3, 11, null], "900 K": [0.12, 1.1, 9.3, 39]}, "second": {"300 K": [0.092, 0.88, 6.6, null], "600 K": [0.082, 0.79, 6.0, null], "900 K": [0.067, 0.65, 4.9, 21]}, "third": {"300 K": [0.064, 0.63, 5.1, null], "600 K": [0.059, 0.58, 4.9, null], "900 K": [0.051, 0.5, 4.2, 17]}}, "undoped_seebeck_coefficient_microvolt_per_K": {"600 K": -126, "900 K": -52}, "undoped_seebeck_coefficient_with_scattering_by_density_of_states_microvolt_per_K": {"600 K": -334, "900 K": -184}, "undoped_seebeck_coefficient_by_axis_microvolt_per_K": {"best conducting": {"600 K": -253, "900 K": -151}, "second": {"600 K": 77, "900 K": 113}, "third": {"600 K": -207, "900 K": -125}}, "undoped_conductivity_over_relaxation_time_1e18_per_ohm_m_s": {"600 K": 0.00018, "900 K": 0.0076}, "undoped_conductivity_over_relaxation_time_by_axis_1e18_per_ohm_m_s": {"best conducting": {"600 K": 0.00023, "900 K": 0.01}, "second": {"600 K": 0.00019, "900 K": 0.0082}, "third": {"600 K": 0.00011, "900 K": 0.0046}}, "undoped_carriers_of_each_sign_per_cm3": {"600 K": 1100000000000000.0, "900 K": 5.3e+16}, "fermi_level_above_the_conduction_band_bottom_eV": {"300 K": [-0.03, 0.05, 0.24, null], "600 K": [-0.12, 0.01, 0.22, null], "900 K": [-0.25, -0.06, 0.17, 0.46]}, "conductivity_mass_in_electron_masses": {"300 K": [0.28, 0.29, 0.35, null], "600 K": [0.3, 0.31, 0.38, null], "900 K": [0.36, 0.37, 0.46, 1.1]}, "seebeck_mass_in_electron_masses": {"300 K": [0.28, 0.28, 0.31, null], "600 K": [0.29, 0.3, 0.34, null], "900 K": [0.33, 0.34, 0.41, 0.89]}, "highest_power_factor_over_relaxation_time_1e10_W_per_m_K2_s": {"300 K": 4.5, "600 K": 13, "900 K": 16}, "doping_at_that_power_factor_per_cm3": {"300 K": 6e+20, "600 K": 9e+20, "900 K": 6e+20}, "seebeck_coefficient_at_that_power_factor_microvolt_per_K": {"300 K": -41, "600 K": -66, "900 K": -90}, "with_a_coefficient_of_at_least_100_microvolt_per_K": {"highest_power_factor_over_relaxation_time_1e10_W_per_m_K2_s": {"300 K": 2.2, "600 K": 6.2, "900 K": 16}, "doping_at_that_power_factor_per_cm3": {"300 K": 1e+19, "600 K": 4e+19, "900 K": 4e+20}, "seebeck_coefficient_at_that_power_factor_microvolt_per_K": {"300 K": -132, "600 K": -131, "900 K": -101}}, "gap_of_these_bands_eV": 0.98}, "ground_state": {"method": "r²SCAN+rVV10", "program": "dft", "energy_above_hull_meV_per_atom": 4, "magnetic_order": "none"}, "notes_on_the_results": {"notes": ["The bands are r²SCAN's, corrected by a fit to HSE06's own levels at 44 k-points. Near the edges the fit misses a point that is left out of it by about 1 meV, on average.", "The bands have a gap of 0.98 eV, against a gap of 0.51 eV in r²SCAN with spin–orbit coupling.", "Within 0.3 eV of their bottom, the conduction bands have minima at Γ (one valley).", "The undoped values hang on the gap, and the coefficient above all on the assumption that electrons and holes have the same relaxation time. At 600 and 900 K they hold only for a perfect crystal, since a real one's defects can outnumber so few carriers. At 300 K the gap is too wide for the sums to give them.", "A null Seebeck coefficient at one doping is where the Fermi level would lie over 0.5 eV beyond the gap, which wasn't calculated.", "The highest power factor is sought among the dopings of 10¹⁷ to 10²¹ per cm³ that give the coefficient the carriers' own sign, and leave the Fermi level within 0.5 eV of the gap. At 300 and 600 K it is still rising at one of those limits. At 300, 600 and 900 K its coefficient is under 100 μV/K in size, so the carriers' own conduction of heat would leave a poor thermoelectric."]}, "run_times": {"this_property": ["r²SCAN single point (8 atoms, 4×4×4 k-mesh): 17 s on 4 vCPUs (AMD EPYC).", "r²SCAN single point (8 atoms, 6×6×6 k-mesh): 13 s on 16 vCPUs (AMD EPYC).", "r²SCAN single point with band energies (8 atoms, 5×5×5 k-mesh, bands at 260 k-points): 26 s on 16 vCPUs (AMD EPYC).", "r²SCAN single point with band energies (8 atoms, 5×5×5 k-mesh, bands at 14 k-points): 33 s on 4 vCPUs (AMD EPYC).", "r²SCAN+SOC single point with band energies, 7 runs (8 atoms, 96 k-points): from 23 s (bands at 14 k-points) to 66 s (bands at 112 k-points) on 16 vCPUs (AMD EPYC), summing to 5.2 min.", "Gaussian-process model of a hybrid's correction to the bands, 3 runs: 1 to 2 s each on 4 vCPUs (AMD EPYC), summing to 4 s.", "HSE06+SOC single point with band energies, 2 runs (8 atoms, 3×3×3 k-mesh, light settings): 95 s (bands at 12 k-points) and 2.3 min (bands at 18 k-points) on 16 vCPUs (AMD EPYC).", "BoltzTraP2, band interpolation and Boltzmann transport (8 atoms, 4 bands, 377 irreducible k-points): 7 s on 4 vCPUs (AMD EPYC).", "BoltzTraP2, band interpolation and search for valleys (8 atoms, 4 bands, 377 irreducible k-points): 5 s on 4 vCPUs (AMD EPYC).", "Together these used 2.7 vCPU-hours."]}}